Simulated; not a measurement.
{"material": "amorphous LaAlO₃", "defect": "F in place of O", "method": "These results are calculated by density functional theory, in the hybrid HSE06 unless a key names another functional. The film is modelled by 6 periodic cells, with no surface, which were chosen from 8 for a low energy and a wide gap. First the learned potential PET-MAD-S 1.6 quenched them from the melt at about 60 K/ps, with springs to keep hot anions from pairing. r²SCAN then aged each by keeping whichever of over 100 local disturbances lowered it, and r²SCAN+rVV10 relaxed it to zero stress. Plain r²SCAN then relaxed its atoms once more. Each site is a random O atom of a cell. The film only relaxes about the defect, and isn't melted or annealed with it, so an impurity that was there during growth may be bonded otherwise. Our plane-wave PAW DFT code relaxed each charge at fixed volume and spin, first in r²SCAN (500 eV) from distorted starts and from the neighbouring charges' structures, and then in HSE06 (450 eV) from the best of those, at the k-point (¼, ¼, ¼), with Γ too for the band edges. Spin–orbit coupling and zero-point motion are left out. Charged cells have Kumagai and Oba's correction, and vertical levels that of Gake et al., both in our own code, with the film's dielectric constants from perturbation theory in r²SCAN, at Γ in one to three of its cells.", "known_error": "In our tests, mostly on vacancies, H and main-group guests in oxides and nitrides, a site's thermodynamic level in HSE06 moved by 0.05 eV in VASP at the same structures (root mean square), by 0.2 in a cell four times as large, and by 0.2 with 60% more starts, which moved a mean of six sites by 0.1. Most hardly moved, and a few by 1 eV or more. Those starts moved HSE06's vertical levels by 0.4 eV, and formation energies in both HSE06 and r²SCAN by 0.2, apart from two sites in Si₃N₄. Where we compared them, HSE06's gaps of such cells lay from about 1.5 eV under measured ones (SiO₂ and AlN) to about 1 over (Nb₂O₅), so whether a level near an edge is in a real film's gap isn't settled.", "check_against_measurements": "In HSE06, eleven vertical levels in amorphous oxides were 0.9 eV from measured absorption, photoemission and detrapping energies (root mean square), which misses our bar of 0.6, though an absorption also has the attraction that these leave out. The error in a change was 1.2 eV, against 2.1 for predicting none. HSE06's thermodynamic levels in two silicate glasses failed against redox potentials in melts: under 80% of pairs were in order, and changes were worse than predicting none. A melt compensates each charge and these cells don't, and the errors follow the defect's charge, by about 1 eV for each unit.", "definitions": "A level is the Fermi level at which two relaxed charges are equal in energy, whatever barrier lies between them. A vertical level keeps the atoms of its first charge, and has no attraction between electron and hole. Each method's edges are its own highest filled and lowest empty levels of the same cell with nothing added. They can be tail states, and they and the film's own traps can lie on the miscoordinated atoms that a fast quench leaves. U is the level at which a charge gains an electron less that at which it loses one. It is given only at sites where every carrier is on or beside the defect, so its mean needn't be the difference of the mean levels. A carrier counts as spread if under about half of it lies in a sphere of 15 atoms' volume. So small a cell can't hold a shallow, hydrogen-like state. A state with no unpaired electron is spin-restricted. Each method has its own state of each charge, which is the lowest that it found, except that one with a spread carrier has to be 0.7 eV lower to count, and one with a carrier trapped elsewhere 0.5 eV. Charges that weren't tried can be lower, as the film itself can trap further carriers. A bond is any contact within 0.45 Å of the covalent radii's sum that no third atom bridges at over 80°. Formation energies have the Fermi level at the method's own valence edge, and exchange atoms with F₂ molecules and O₂ molecules. They leave out what the glass itself gained, where undoing the defect shows a gain. An atom's spin or share is that in its Voronoi cell.", "charges_tried": ["+1", "0", "−1"], "site": "5 of 6", "place_angstrom": [8.41, 5.06, 8.61], "bonds_of_the_O_that_was_there_in_r2scan": "Al at 1.74, Al at 1.96, La at 2.41, La at 2.52 Å", "the_host_cells_atoms_by_number_of_bonds_in_r2scan": {"Al": {"4": 17, "5": 4}, "La": {"5": 2, "6": 3, "7": 13, "8": 3}, "O": {"3": 23, "4": 38, "5": 2}}, "structure_before_relaxing_made_from_the_r2scan_host": {"lattice_angstrom": [[12.096, -0.073, 0.108], [-0.079, 11.02, -0.047], [0.104, -0.046, 11.244]], "positions_angstrom": {"Al1": [0.77, 8.32, 5.55], "Al2": [2.89, 8.77, 4.11], "Al3": [4.6, 5.72, 1.09], "Al4": [5.71, 1.34, 2.55], "Al5": [9.34, 0.6, 2.74], "Al6": [5.94, 9.63, 8.11], "Al7": [11.64, 0.06, 6.78], "Al8": [9.26, 5.46, 4.61], "Al9": [7.1, 4.08, 8.03], "Al10": [11.42, 5.72, 6.35], "Al11": [1.93, 6.3, 7.54], "Al12": [6.08, 7.78, 10.46], "Al13": [5.08, 6.49, 6.6], "Al14": [11.59, 6.5, 3.32], "Al15": [3.02, 8.82, 7.15], "Al16": [7.51, 5.33, 10.33], "Al17": [8.92, 10.6, 7.87], "Al18": [7.37, 9.77, 1.69], "Al19": [12.08, 1.27, 9.54], "Al20": [9.85, -0.16, 10.96], "Al21": [2.77, 9.16, 10.23], "La22": [2.31, 1.0, 4.18], "La23": [10.64, 4.57, 9.66], "La24": [2.7, 2.01, 0.45], "La25": [9.86, 9.1, 4.39], "La26": [9.48, 7.28, 0.85], "La27": [8.74, 2.22, 5.39], "La28": [1.43, 6.04, 11.43], "La29": [11.6, 3.18, 2.11], "La30": [7.63, 3.83, 2.19], "La31": [2.76, 5.39, 3.71], "La32": [8.23, 7.25, 7.61], "La33": [3.66, 0.78, 8.26], "La34": [4.22, 4.38, 9.4], "La35": [6.47, 6.92, 3.92], "La36": [6.75, 1.45, 10.27], "La37": [4.19, 9.48, 1.5], "La38": [0.3, 10.07, 1.31], "La39": [5.9, 10.49, 5.09], "La40": [1.32, 3.11, 7.17], "La41": [5.02, 3.24, 5.57], "La42": [11.62, 8.39, 9.1], "O43": [11.49, 2.68, 8.63], "O44": [7.3, 10.29, 7.16], "O45": [4.6, 9.65, 7.0], "O46": [2.32, 9.49, 5.63], "O47": [11.35, 8.01, 2.48], "O48": [9.45, 2.34, 2.91], "O49": [8.75, 7.04, 5.16], "O50": [3.62, 3.14, 7.52], "O51": [7.16, 2.69, 7.01], "O52": [4.24, 8.27, 10.6], "O53": [6.11, 10.66, 2.53], "O54": [11.71, 9.58, 5.78], "O55": [2.76, 3.28, 4.66], "O56": [4.47, 2.16, 10.04], "O57": [4.62, 8.75, 3.91], "O58": [11.27, 0.91, 11.1], "O59": [-0.23, -0.1, 8.42], "O60": [3.54, 6.91, 1.84], "O61": [12.29, 3.92, 11.41], "O62": [4.32, 0.97, 5.65], "O63": [11.53, 6.98, 5.07], "O64": [2.51, 9.65, 8.6], "O65": [7.77, 4.57, 4.43], "O66": [1.98, 5.44, 9.04], "O67": [6.65, 3.78, 9.73], "O68": [1.1, 1.65, 2.17], "O69": [12.77, 1.2, 6.09], "O70": [11.29, 6.51, 10.73], "O71": [5.56, -0.17, 9.3], "O72": [1.31, 8.35, 10.8], "O73": [10.83, -0.25, 2.89], "O74": [5.66, 6.04, -0.34], "O75": [2.19, 9.79, 2.88], "O76": [5.73, 5.24, 2.34], "O77": [1.04, 5.3, 6.37], "O78": [2.63, 10.62, 0.06], "O79": [8.4, 11.07, 4.15], "O80": [8.85, 0.26, 9.56], "O81": [6.43, 9.0, 0.47], "O82": [10.46, 9.27, 11.1], "O83": [8.1, 8.48, 2.64], "O84": [10.34, 4.51, 5.63], "O85": [10.87, 6.28, 7.9], "O86": [10.03, 5.63, 3.01], "O87": [1.72, 1.71, 9.43], "O88": [9.61, 9.0, 7.96], "O89": [6.29, 7.61, 6.07], "O90": [1.84, 7.41, 4.37], "O91": [8.64, 4.79, 0.24], "O92": [3.54, 7.05, 7.26], "O93": [5.81, 5.16, 7.52], "O94": [4.0, 1.18, 2.36], "O95": [3.38, 4.54, 0.5], "O96": [6.25, 8.08, 8.74], "O97": [9.91, 0.51, 6.69], "O98": [7.94, 7.06, 10.34], "O99": [1.18, 7.84, 7.22], "O100": [4.66, 5.67, 5.09], "O101": [8.62, 0.02, 1.17], "O102": [6.44, 2.14, 1.2], "O103": [12.73, 5.33, 2.68], "O104": [6.43, 2.05, 4.0], "F105": [8.41, 5.06, 8.61]}}, "gap_in_hse06_ev": 5.19, "gap_in_r2scan_ev": 4.09, "levels": [{"charges": "+1/0", "above_valence_edge_in_hse06_ev": 4.51, "below_conduction_edge_in_hse06_ev": 0.69, "above_valence_edge_in_r2scan_ev": 3.61, "notes_on_hse06": ["Here a carrier lies mainly on the film's atoms beyond the defect's first neighbours at charge 0, in a trap that the film has anyway or that the defect made."]}, {"charges": "0/−1", "above_valence_edge_in_hse06_ev": 4.53, "below_conduction_edge_in_hse06_ev": 0.66, "above_valence_edge_in_r2scan_ev": 3.89, "notes_on_hse06": ["Here a carrier lies mainly on the film's atoms beyond the defect's first neighbours at charge 0, in a trap that the film has anyway or that the defect made."]}], "vertical_levels": [{"from_charge": "−1", "to_charge": "0", "above_valence_edge_in_hse06_ev": 2.34, "below_conduction_edge_in_hse06_ev": 2.86}], "gained_by_the_glass_itself_in_r2scan_ev": 0.12, "states_in_hse06": [{"charge": "+1", "unpaired_electrons": 0, "lowest_of_the_charges_tried_at_fermi_levels": "below 4.51 eV", "formation_energy_in_hse06_ev": -4.14, "formation_energy_in_r2scan_ev": -3.29, "correction_included_in_hse06_ev": 0.09, "bonds_of_the_added_F": "Al at 1.70, La at 2.63, La at 2.88 Å", "unpaired_electrons_tried_in_either_method": [0], "starts": {"HSE06": 1, "r²SCAN": 7}, "largest_force_ev_per_angstrom": 0.036, "relaxed_positions_of_atoms_that_moved_over_0.15_angstrom": {"Al9": [7.08, 4.0, 7.85], "Al12": [5.76, 7.9, 10.45], "Al16": [7.43, 5.32, 10.54], "Al21": [2.63, 9.24, 10.23], "La23": [10.5, 4.63, 9.71], "La30": [7.55, 3.72, 2.3], "La40": [1.2, 3.13, 7.33], "O43": [11.41, 2.69, 8.78], "O51": [6.95, 2.54, 6.96], "O52": [4.08, 8.31, 10.6], "O55": [2.87, 3.29, 4.41], "O61": [12.14, 4.0, 11.44], "O67": [7.01, 3.87, 9.59], "O81": [6.45, 8.82, 0.49], "O84": [10.5, 4.47, 5.51], "O91": [8.47, 4.87, 0.52], "O96": [6.38, 8.13, 8.87], "O98": [8.49, 6.42, 9.75], "F105": [8.63, 4.62, 7.53]}}, {"charge": "0", "unpaired_electrons": 1, "carriers": "some trapped elsewhere in the film", "lowest_of_the_charges_tried_at_fermi_levels": "above 4.51 eV and below 4.53 eV", "formation_energy_in_hse06_ev": 0.37, "formation_energy_in_r2scan_ev": 0.32, "bonds_of_the_added_F": "Al at 1.71, La at 2.64, La at 2.83 Å", "atoms_with_most_spin": [{"atom": "La23", "spin": 0.22, "from_the_added_atom_angstrom": 2.8, "bonds": "O at 2.29, O at 2.32, O at 2.47, O at 2.49, O at 2.69, F at 2.83 Å"}, {"atom": "La30", "spin": 0.14, "from_the_added_atom_angstrom": 5.5, "bonds": "O at 2.26, O at 2.30, O at 2.34, O at 2.47, O at 2.65, O at 2.65 Å"}, {"atom": "La29", "spin": 0.12, "from_the_added_atom_angstrom": 6.4, "bonds": "O at 2.19, O at 2.30, O at 2.51, O at 2.51, O at 2.84 Å"}], "other_minima": [{"uncorrected_energy_over_this_in_hse06_ev": 0.51, "unpaired_electrons": 1, "carriers": "on or beside the defect"}, {"uncorrected_energy_over_this_in_hse06_ev": 0.56, "unpaired_electrons": 1}], "unpaired_electrons_tried_in_either_method": [1], "starts": {"HSE06": 4, "r²SCAN": 17}, "largest_force_ev_per_angstrom": 0.025, "relaxed_positions_of_atoms_that_moved_over_0.15_angstrom": {"Al12": [5.71, 7.98, 10.45], "Al16": [7.33, 5.47, 10.68], "Al21": [2.58, 9.34, 10.21], "La30": [7.57, 3.72, 2.28], "O48": [9.43, 2.3, 3.06], "O51": [6.91, 2.6, 7.08], "O52": [4.05, 8.46, 10.55], "O58": [11.33, 0.76, 11.11], "O60": [3.4, 6.98, 1.68], "O64": [2.52, 9.8, 8.56], "O67": [6.94, 3.98, 9.74], "O72": [1.18, 8.45, 10.74], "O74": [5.55, 6.24, -0.38], "O76": [5.36, 5.17, 2.48], "O78": [2.48, 10.71, 0.12], "O84": [10.48, 4.47, 5.56], "O91": [7.78, 5.62, 1.07], "O93": [5.93, 5.3, 7.61], "O96": [6.44, 8.17, 8.9], "O98": [8.57, 6.3, 9.83], "F105": [8.68, 4.55, 7.64]}}, {"charge": "−1", "unpaired_electrons": 0, "carriers": "on or beside the defect", "lowest_of_the_charges_tried_at_fermi_levels": "above 4.53 eV", "formation_energy_in_hse06_ev": 4.9, "formation_energy_in_r2scan_ev": 4.21, "correction_included_in_hse06_ev": 0.14, "bonds_of_the_added_F": "Al at 1.77, La at 2.58, La at 2.72 Å", "shortest_new_or_shortened_unbridged_contacts_between_the_films_cations": ["Al9–La36 at 3.15 Å"], "other_minima": [{"uncorrected_energy_over_this_in_hse06_ev": 0.66, "unpaired_electrons": 2, "carriers": "some trapped elsewhere in the film"}], "unpaired_electrons_tried_in_either_method": [0, 2], "starts": {"HSE06": 2, "r²SCAN": 19}, "largest_force_ev_per_angstrom": 0.026, "relaxed_positions_of_atoms_that_moved_over_0.15_angstrom": {"Al6": [6.07, 9.7, 8.17], "Al8": [9.45, 5.46, 4.51], "Al9": [6.98, 3.88, 7.98], "Al12": [5.79, 7.88, 10.46], "Al14": [11.97, 6.64, 3.46], "Al16": [7.54, 5.46, 10.99], "Al21": [2.63, 9.26, 10.2], "La23": [10.39, 4.54, 9.79], "La26": [9.66, 7.29, 1.12], "La29": [11.64, 3.33, 2.27], "La30": [7.51, 3.68, 2.18], "La31": [2.98, 5.42, 3.6], "La32": [8.24, 7.06, 7.6], "La35": [6.65, 6.76, 3.77], "La36": [6.88, 1.67, 10.23], "La39": [5.89, 10.33, 5.09], "La40": [1.23, 3.13, 7.38], "La41": [4.99, 3.17, 5.44], "La42": [11.47, 8.27, 9.16], "O43": [11.43, 2.67, 8.78], "O47": [11.49, 8.08, 2.57], "O51": [7.0, 2.68, 6.69], "O52": [4.11, 8.37, 10.51], "O55": [2.86, 3.28, 4.37], "O57": [4.52, 8.64, 3.84], "O60": [3.46, 6.95, 1.62], "O61": [12.1, 3.96, 11.51], "O65": [7.93, 4.6, 4.29], "O67": [8.27, 3.82, 11.05], "O71": [5.68, -0.06, 9.31], "O76": [5.3, 5.05, 2.44], "O81": [6.41, 8.81, 0.54], "O83": [8.15, 8.59, 2.74], "O84": [10.48, 4.45, 5.55], "O85": [10.79, 6.15, 7.93], "O86": [10.39, 5.68, 3.04], "O88": [9.56, 8.91, 7.83], "O90": [1.65, 7.42, 4.24], "O91": [7.74, 5.95, 1.45], "O93": [5.96, 5.32, 7.54], "O94": [3.93, 1.03, 2.33], "O95": [3.35, 4.55, 0.33], "O96": [6.47, 8.18, 8.9], "O98": [8.56, 6.39, 9.97], "O102": [6.21, 2.06, 1.11], "O103": [12.95, 5.38, 2.65], "O104": [6.38, 2.09, 3.84], "F105": [8.61, 4.52, 7.74]}}]}